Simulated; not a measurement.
{"formula": "NdAl3Br12", "space_group": "P3_121", "property": "electric field gradients and quadrupole couplings", "method": {"name": "r²SCAN+rVV10", "program": "our DFT code", "known_error": "In our tests on 74 crystals, 83 quadrupole couplings of various elements lay typically 10% from the measured ones, and within 25% four times in five, though small ones can be far off."}, "notes": ["The gradients are for atoms at rest. Vzz is the tensor's principal value of largest size. A coupling is the size of eQVzz/h, for the isotope's tabulated quadrupole moment Q (Stone, IAEA, INDC(NDS)-0833, 2021). A site's number counts its element's sites in the structure's order.", "Any hyperfine field from the 4f moments of Nd is left out.", "The remaining notes are on the crystal's structure and ground state.", "Nd is calculated as trivalent, with its 4f electrons held in the core, so their moment and levels are left out. Its PAW file is pslibrary's, regenerated with an added f projector that was set by agreement with VASP.", "The gap in r²SCAN+rVV10 is usually too narrow, but the 4f levels that are left out, above all Pr's and Tb's, can really lie inside a wide gap, and make the real one narrower still."], "caution": "Some of these results are doubtful; see the notes after them.", "structure": {"cell": {"a": 10.277, "c": 18.317}, "sites": [["Nd", "3a", 0.274, 0, "1/3"], ["Al", "3b", 0.8944, 0, "5/6"], ["Al", "6c", 0.3108, 0.6795, 0.6085], ["Br", "6c", 0.0302, 0.7834, 0.0632], ["Br", "6c", 0.075, 0.8739, 0.4702], ["Br", "6c", 0.0783, 0.5039, 0.5527], ["Br", "6c", 0.1171, 0.417, 0.9796], ["Br", "6c", 0.2123, 0.4971, 0.2024], ["Br", "6c", 0.2366, 0.7009, 0.3778]], "relaxed_in": "r²SCAN+rVV10", "starting_structure": "a calculated one from the Materials Project"}, "values": {"sites": {"Nd": {"Vzz_1e21_V_per_m2": null}, "Al1": {"Vzz_1e21_V_per_m2": -0.74, "asymmetry": 0.82, "isotope": "27Al", "quadrupole_coupling_size_MHz": 2.61, "highest_NQR_line_MHz": 0.71}, "Al2": {"Vzz_1e21_V_per_m2": -2.41, "asymmetry": 0.84, "isotope": "27Al", "quadrupole_coupling_size_MHz": 8.56, "highest_NQR_line_MHz": 2.32}, "Br1": {"Vzz_1e21_V_per_m2": 22.7, "asymmetry": 0.75, "Vzz_axis": "towards a neighbouring Al", "isotope": "79Br", "quadrupole_coupling_size_MHz": 169, "highest_NQR_line_MHz": 92.1}, "Br2": {"Vzz_1e21_V_per_m2": 22.4, "asymmetry": 0.79, "Vzz_axis": "towards a neighbouring Al", "isotope": "79Br", "quadrupole_coupling_size_MHz": 167, "highest_NQR_line_MHz": 91.8}, "Br3": {"Vzz_1e21_V_per_m2": -17.6, "asymmetry": 1.0, "isotope": "79Br", "quadrupole_coupling_size_MHz": 131, "highest_NQR_line_MHz": 75.8}, "Br4": {"Vzz_1e21_V_per_m2": 30.1, "asymmetry": 0.04, "Vzz_axis": "towards a neighbouring Al", "isotope": "79Br", "quadrupole_coupling_size_MHz": 225, "highest_NQR_line_MHz": 112}, "Br5": {"Vzz_1e21_V_per_m2": 30.2, "asymmetry": 0.06, "Vzz_axis": "towards a neighbouring Al", "isotope": "79Br", "quadrupole_coupling_size_MHz": 225, "highest_NQR_line_MHz": 113}, "Br6": {"Vzz_1e21_V_per_m2": -21.8, "asymmetry": 0.8, "Vzz_axis": "at 90° to its shortest bond (to Al)", "isotope": "79Br", "quadrupole_coupling_size_MHz": 162, "highest_NQR_line_MHz": 89.4}}}, "ground_state": {"method": "r²SCAN+rVV10", "program": "our DFT code", "energy_above_hull_meV_per_atom": 11, "magnetic_order_without_4f_moments": "none"}, "notes_on_the_results": {"notes": ["In 10²¹ V/m², Vzz comes out as +3.86 (asymmetry 0.97) at Nd. That isn't given as a value, since the 4f electrons are frozen as a round shell, which leaves out their own gradient.", "By Löwdin's projections, Br1's p orbital along the axis of Vzz holds 1.63 electrons, and the two across it 1.84 each on average; Br4's p orbital along the axis of Vzz holds 1.62 electrons, and the two across it 1.90 each on average; Br5's p orbital along the axis of Vzz holds 1.62 electrons, and the two across it 1.90 each on average. These counts move charge from anions to cations, so they compare only between sites with like neighbours, and to about 0.03 electron. In our tests such counts followed large changes of a gradient, but not always those of about 10%.", "Where the asymmetry is near 1, Vzz's sign and axis say little."]}, "run_times": {"this_property": ["Our DFT code, r²SCAN+rVV10 single point with electric field gradients (48 atoms, 36 k-points): 45 s on 16 vCPUs (AMD EPYC).", "Our DFT code, r²SCAN+rVV10 single point (48 atoms, 36 k-points): 61 s on 16 vCPUs (AMD EPYC).", "Together these used 28 vCPU-minutes."]}}